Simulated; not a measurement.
{"formula": "ZrNiPt", "space_group": "Cmcm", "property": "plasma frequency and Fermi velocity", "method": {"name": "r²SCAN", "program": "The DFT code and BoltzTraP2 26.3.1", "known_error": "In our tests on 28 metals, its plasma frequencies missed the measured ones by 13% in the median and were mostly too high, most of all in the magnets Fe and FeSn, at 1.7 and 2.6 times the measured."}, "notes": ["BoltzTraP2 interpolated the bands from 1020 irreducible k-points. The sums over the Fermi surface are at 300 K, without spin–orbit coupling. The plasma frequency is Drude's, unscreened. All electrons are taken to have one mean free path λ, which isn't calculated. Correlations that make electrons heavier are left out."], "structure": {"cell": {"a": 4.039, "b": 8.665, "c": 5.369}, "sites": [["Zr", "4c", 0, 0.3084, 0.25], ["Ni", "4c", 0, 0.6099, 0.25], ["Pt", "4a", 0, 0, 0]], "relaxed_in": "r²SCAN", "starting_structure": "a calculated one from the Alexandria database"}, "values": {"plasma_frequency_eV": 3.73, "rms_fermi_velocity_1e5_m_per_s": 3.49, "resistivity_times_mean_free_path_1e-16_ohm_m2": 13.8, "lowest_plasma_frequency_eV": 3.07, "highest_plasma_frequency_eV": 4.05, "resistivity_times_mean_free_path_along_best_axis_1e-16_ohm_m2": 12.0, "resistivity_times_mean_free_path_along_worst_axis_1e-16_ohm_m2": 17.7}, "ground_state": {"method": "r²SCAN", "program": "dft", "energy_above_hull_meV_per_atom": 61, "magnetic_order": "none"}, "notes_on_the_results": {"notes": ["The plasma frequency is 4.05 eV along a, 3.99 along c and 3.07 along b, with a root mean square of 3.73. On their own k-mesh, these sums have 0.69 states per eV and atom at the Fermi level.", "The resistivity times λ is 12.0 × 10⁻¹⁶ Ω m² along c, 13.0 along a and 17.7 along b, with a harmonic mean of 13.8."]}, "run_times": {"this_property": ["r²SCAN single point with band energies, 3 runs (6 atoms, 480 k-points): from 18 s (bands at 172 k-points) to 27 s (bands at 320 k-points) on 4 vCPUs (AMD EPYC), summing to 71 s.", "r²SCAN single point with band energies, 2 runs (6 atoms, 480 k-points): 7 s (bands at 380 k-points) and 13 s (bands at 1,020 k-points) on 16 vCPUs (AMD EPYC).", "BoltzTraP2, band interpolation and Boltzmann transport, 3 runs (6 atoms, 7 bands): from 7 s (172 irreducible k-points) to 14 s (1,020 irreducible k-points) on 4 vCPUs (AMD EPYC), summing to 29 s.", "Together these used 12 vCPU-minutes."]}}